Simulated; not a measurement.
{"formula": "Ba2Cu3O4Br2", "space_group": "I4/mmm", "property": "orbital make-up of the electronic states", "method": {"name": "r²SCAN+U (U = 3 eV on Cu), with Löwdin's projections of the states", "program": "our DFT code", "known_error": "In our tests on eleven compounds of Cr to Ni, VASP's U, which acts on other orbitals than our DFT code's, gave the d states 1 to 9 points more of the valence edge, in one made the lowest empty state another band's, and moved the d states' centre up by up to 0.4 eV and the anion's p down by up to 0.6 in the five where those were compared, while another choice of orbitals often changes a share by 10 to 60% of itself."}, "notes": ["Our DFT code projects the states on free atoms' orbitals, made orthogonal by Löwdin's method, and our own script averages over energy, so counts and shares are approximate.", "A shell's centre is the mean energy of the middle 80% of its filled states, over all its element's atoms, and its marks are the means around their 10% and 90% points. Its count includes its share of the bonds, so a formally empty shell has one too.", "What a shell has below the lowest energy that is counted, as in the 2s bands of N, O and F, is left out, so its count can be short.", "Energies are from the valence-band top, and states are counted down to −12 eV, or −17 for Ba 5p. A shell may have gaps between its marks, so its centre is a mean and needn't be a level. Weight in a distant band can pull a mark far out, and the centre too.", "The U lowers the filled states of the shell that it acts on and raises the empty ones, so these figures depend on its size.", "The shares of the highest filled and the lowest empty state are means over any states that are degenerate with them. Those within 0.3 eV can differ, since a flatter band nearby can outweigh that state.", "The rest of the states lies in shells that aren't named, such as most elements' outer s, or in no orbital, as between the atoms. Most metals' empty p shells aren't projected on, so their neighbours' counts and shares take in part of that weight.", "The empty d shell of Ba is projected on for the shares, and not for the counts.", "The d shell of Ba is wide enough to take in part of the neighbours' states, so its weight in the filled states can be too high.", "These states are calculated without spin–orbit coupling, which would split Ba 5p and Br 4p.", "The remaining notes are on the crystal's structure and ground state.", "In our tests on ten oxides and oxychlorides of divalent Cu, the gap in r²SCAN with a U missed measured ones by 0.4 eV on average, and was from 1.0 too narrow to 0.4 too wide.", "r²SCAN+U can choose the wrong magnetic order, or give one to a crystal that really has none."], "caution": "The crystal's structure or ground state is in some doubt; see the notes after the results.", "structure": {"cell": {"a": 5.537, "c": 14.822}, "sites": [["Ba", "4e", 0, 0, 0.3701], ["Cu", "2a", 0, 0, 0], ["Cu", "4c", 0, 0.5, 0], ["O", "8h", 0.2476, 0.2476, 0], ["Br", "4d", 0, 0.5, 0.25]], "relaxed_in": "r²SCAN+U (U = 3 eV on Cu)", "starting_structure": "a measured one from the Crystallography Open Database"}, "values": {"filled_shells": {"Ba 5p": {"electrons_per_atom": 5.9, "centre_eV": -12.07, "lower_mark_eV": -12.2, "upper_mark_eV": -11.4}, "Cu 3d": {"electrons_per_atom": 9.2, "centre_eV": -4.28, "lower_mark_eV": -6.2, "upper_mark_eV": -2.2}, "O 2p": {"electrons_per_atom": 5.2, "centre_eV": -3.24, "lower_mark_eV": -6.2, "upper_mark_eV": -1.3}, "Br 4p": {"electrons_per_atom": 5.7, "centre_eV": -2.74, "lower_mark_eV": -3.4, "upper_mark_eV": -2.1}}, "shares_within_0.3_eV_of_the_valence_band_top_percent": {"O 2p": 74, "Cu 3d": 21, "Ba 5d": 2, "the rest": 3}, "shares_within_0.3_eV_of_the_conduction_band_bottom_percent": {"Cu 3d": 68, "O 2p": 16, "Ba 5d": 1, "the rest": 15}, "shares_of_the_highest_filled_state_percent": {"O 2p": 77, "Cu 3d": 21, "Ba 5d": 1, "the rest": 2}, "shares_of_the_lowest_empty_state_percent": {"Cu 3d": 71, "O 2p": 11, "Ba 5d": 1, "Br 4p": 1, "the rest": 17}, "other_spins_edge_below_the_valence_band_top_eV": 0.86, "other_spins_edge_above_the_conduction_band_bottom_eV": 0.02, "top_and_bottom_have_opposite_spins": false}, "ground_state": {"method": "r²SCAN+U", "program": "our DFT code", "energy_above_hull_meV_per_atom": 0, "magnetic_order": "ferrimagnetic", "kind_of_order_is_decided_in_this_method": false}, "notes_on_the_results": {"notes": ["The highest energy at which Ba 5p holds most of the states is −11.75 eV, and the next band begins 4.25 eV above that.", "The remaining notes are on the crystal's structure and ground state.", "The magnetic order is undecided, since most of the net moment is that of Cu spins, alone or in chains or layers, on which the other spins' couplings largely cancel, and no order was obtained that differs only in that these alternate.", "The electrons with a U may settle in several states, and this is the lowest that a search found in this cell."]}, "run_times": {"this_property": ["Our DFT code, r²SCAN+U single point with density of states, 2 runs (11 atoms, 6×6×6 k-mesh, 11×11×11 k-mesh for the density of states, spin-polarised): 47 to 58 s each on 16 vCPUs (AMD EPYC).", "Of these, the runs added for the analysis of the shells (methods run: r²SCAN+U) used 15 vCPU-minutes.", "Of these, the runs added for the analysis of the band edges (methods run: r²SCAN+U) used 13 vCPU-minutes.", "A calculation may also rest on runs that weren't added for it."]}}